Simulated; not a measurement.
{"series": "Loss of SMe from Ga(SMe)Z2 as a radical, in the gas", "what_changes": "the ligand Z, which stays", "about": "These values are gathered from the members' own records, and the series may have further members that aren't given here. A pair of members is compared in the methods that have both. The methods disagree on it if two put it in opposite orders, each by more than any stated margin, and it's otherwise too close to tell if one is within that margin. Signs are counted likewise. A percentage is null where the mean size is within the margin. Agreement between methods doesn't show that they're right.", "quantities": [{"quantity": "the reaction's enthalpy at 298 K, in kJ/mol", "methods_and_checks": ["Single points, in Gaussian bases, on PBE0-D3(BJ) structures, with shared vibrational and spin–orbit terms. CCSD(T) is in a triple-zeta basis, with MP2's correction to quadruple zeta. A member may never have been made. The check that follows covers only the members that are marked as within it. On 36 measured main-group bond enthalpies (nearly all to H, halogens or alkyls, and none of them to Ga or In), ωB97M-V is off by a mean of 10 kJ/mol (3.1%), and passes the marks that were set beforehand."], "members": [{"member": "GaH2(SMe) (Z = H)", "ωB97M-V": 343.0, "PBE0-D3(BJ)": 339.9, "r²SCAN-D4": 337.8, "ωB97M(2)": 349.8, "CCSD(T)": 349.6}, {"member": "GaMe2(SMe) (Z = Me)", "ωB97M-V": 345.8, "PBE0-D3(BJ)": 341.2, "r²SCAN-D4": 337.8, "ωB97M(2)": 352.2, "CCSD(T)": 352.3}, {"member": "GaCl2(SMe) (Z = Cl)", "ωB97M-V": 314.0, "PBE0-D3(BJ)": 309.4, "r²SCAN-D4": 305.6, "ωB97M(2)": 321.8, "CCSD(T)": 323.0}, {"member": "Ga(SMe)3 (Z = SMe, methanethiolato)", "ωB97M-V": 324.1, "PBE0-D3(BJ)": 317.8, "r²SCAN-D4": 313.0, "ωB97M(2)": 331.2, "CCSD(T)": 330.2}], "agreement": {"margin": 4.0, "all methods": {"on_each_member's_sign": {"agree": 4, "disagree": 0}, "on_each_pair's_order": {"agree": 5, "disagree": 0, "too_close_to_tell": 1}}, "PBE0-D3(BJ) against ωB97M-V": {"on_each_member's_sign": {"agree": 4, "disagree": 0}, "on_each_pair's_order": {"agree": 5, "disagree": 0, "too_close_to_tell": 1}, "mean_difference": -4.65, "mean_absolute_difference_as_percent_of_the_mean_size": 1.4, "mean_absolute_difference_in_changes_between_members_as_percent_of_their_mean_size": 8.4}, "r²SCAN-D4 against ωB97M-V": {"on_each_member's_sign": {"agree": 4, "disagree": 0}, "on_each_pair's_order": {"agree": 5, "disagree": 0, "too_close_to_tell": 1}, "mean_difference": -8.17, "mean_absolute_difference_as_percent_of_the_mean_size": 2.5, "mean_absolute_difference_in_changes_between_members_as_percent_of_their_mean_size": 15.8}, "ωB97M(2) against ωB97M-V": {"on_each_member's_sign": {"agree": 4, "disagree": 0}, "on_each_pair's_order": {"agree": 5, "disagree": 0, "too_close_to_tell": 1}, "mean_difference": 7.02, "mean_absolute_difference_as_percent_of_the_mean_size": 2.1, "mean_absolute_difference_in_changes_between_members_as_percent_of_their_mean_size": 3.9}, "CCSD(T) against ωB97M-V": {"on_each_member's_sign": {"agree": 4, "disagree": 0}, "on_each_pair's_order": {"agree": 5, "disagree": 0, "too_close_to_tell": 1}, "mean_difference": 7.05, "mean_absolute_difference_as_percent_of_the_mean_size": 2.1, "mean_absolute_difference_in_changes_between_members_as_percent_of_their_mean_size": 7.7}}}, {"quantity": "the length of the bond that breaks, in Å", "methods_and_checks": ["Relaxed in PBE0-D3(BJ), in the DFT code. On 33 measured gas-phase bond lengths, PBE0-D3(BJ) is off by a mean of 0.009 Å (0.5%), and passes the marks that were set beforehand."], "members": [{"member": "GaH2(SMe) (Z = H)", "PBE0-D3(BJ)": 2.175}, {"member": "GaMe2(SMe) (Z = Me)", "PBE0-D3(BJ)": 2.198}, {"member": "GaCl2(SMe) (Z = Cl)", "PBE0-D3(BJ)": 2.157}, {"member": "Ga(SMe)3 (Z = SMe, methanethiolato)", "PBE0-D3(BJ)": 2.182}]}]}